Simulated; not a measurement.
{"film": "amorphous InGaZnO₄ of low density (5.24 g/cm³)", "defect": "one added Cl", "series": "Added Cl atoms in amorphous InGaZnO₄ of low density (5.24 g/cm³), from site to site", "method": "Plane-wave PAW DFT in our DFT code, at the one k-point (¼, ¼, ¼) and at the film's own fixed lattice. r²SCAN found the structures, with the middle of a smooth cutoff at 330 eV in the searches and then at 540 eV. HSE06, DD-PBE0 and HISS are single points at those structures, at 510 eV. DD-PBE0 has 1/ε∞ = 0.307 of exact exchange, by the film's calculated ε∞, and HISS is a double range-separated hybrid. An even number of electrons was relaxed without spin, and then tested for a lower magnetic state in r²SCAN, but not in the hybrids. \"HSE06, relaxed\" is no single point, but has each structure converged again in HSE06. At each charge DFT relaxed starting structures about the site. Where a first round of those gave a form of the wanted sort, with an even number of electrons, a learned potential proposed more. The lowest form of that sort was taken, which needn't be the lowest in the cell. Where hops were searched, it then settled, step by step, into any lower minimum that it reaches with its charge kept, either over less than 0.2 eV or, if that minimum is no hop away, by a way no higher than its lowest hop. The film wasn't annealed about it. Only the ion Cl⁻ was searched, between the film's atoms or in the place of an O that it pushes out. The first starts lay within about 3.5 Å of the chosen O, and were followed wherever they relaxed to. A formation energy has the Fermi level at the same method's conduction edge, counts Cl from ½Cl₂ at rest, and has Kumagai and Oba's correction for a charge's images. The edges are from a 2×2×2 mesh through Γ. Electrons that spread over more than a quarter of the atoms are the band's, and give no value. Atoms' charges and spins, lengths and harmonic wavenumbers are r²SCAN's, the last with all but the defect's own atoms held. A free energy adds the ideal gases, those atoms' modes and an O₂'s spin states, less the chosen O's three modes for each O of the film that those atoms include or replace, and no other change in the film's vibrations or edges. To see whether the glass itself had relaxed, each of r²SCAN's forms was undone and relaxed, which can miss a gain. A form one hop away wasn't, and may include one. It's the end of a hop that was recorded, and others may end lower. In, Ga and Zn count as bonded to O, F or N within 2.65, 2.35 and 2.5 Å, and to Cl within 0.35 more. Two anions are bonded within 2.1 Å, or 2.3 with Cl. A metal's count of O leaves out an added O₂. Its bond to O is broken or made if it passes that length by 0.15 Å on both sides. Coordinates are in Å from the middle of the defect's anions, or from the O that has most of a lone hole, as are a form's distances to the chosen site and to other forms. The film's change leaves out any atom that is added or taken out, with its bonds.", "film's_making": "The film is modelled by 8 cubic, periodic and stoichiometric cells of 168 atoms, with no surface and no hydrogen of their own. A learned potential cooled each from a melt, at 10 K/ps from 1,900 to 700 K, in a swollen box that it then released, which left it less dense, with wider voids. r²SCAN relaxed the cells to zero pressure, though a cube keeps a shear stress of about 1 GPa, and aged them: it put a vacancy (neutral, and +2) or a proton at each O, or a hydride beside each metal atom, relaxed, undid that and relaxed again, and kept any form that was over 0.04 eV lower with no O–O or metal–metal bond. A wider search can still find lower ones. A sputtered or ALD film isn't made so, and its structure may differ.", "known_errors": "At 30 sites of ten such defects in three compositions, r²SCAN's search was repeated with up to twice the starts and other random shakes. Of their 55 forms, 51 kept their energy within 0.05 eV. The other four differed by 0.3 to 0.5 eV (20 to 35% of r²SCAN's mean gap), two each way, so a search can miss a lower form. In cells four times as large, relaxed again in r²SCAN at the lower cutoff and with no new search, 55 formation energies moved by 0.13 eV, and 39 levels by 0.12 (root mean squares; both about 9% of that gap). Those of charged added O, of two holes and of two trapped electrons moved by up to 0.5. At the same structures, 16 r²SCAN levels differed in VASP by 0.04 eV, and 47 formation energies by 0.08 (root mean squares; 3 and 6% of that gap).", "lab_check": "No energy or level of this defect in an amorphous film was compared with a measurement, so those and their trends with composition are unchecked. In crystals, the enthalpies of making ZnCl₂, GaCl₃ and InCl₃ from their metals' oxides and Cl₂, with O₂ given off, were compared with measured ones, at 298 K and with r²SCAN's harmonic modes. HSE06's were 0.06 eV off for each Cl (a root mean square; 25% of these small enthalpies), within our bar of 0.2 eV, r²SCAN's 28%, DD-PBE0's 24% and HISS's 9%. HSE06's changes between metals were off by 12% of the measured changes, within our bar of 50%. None has dispersion, which would lower these open crystals, so errors may cancel there. HSE06's gap of amorphous InGaZnO₄ is 21% under measured ones, and DD-PBE0's and HISS's are 8 to 9% over.", "cell": {"atoms": "In24 Ga24 Zn24 O96", "side_Å": 13.49, "film's_density_g/cm³": 5.24}, "site": "cell 6, site 159, an O that was chosen at random, apart from its cell's others", "cell's_gap_eV": {"r²SCAN": 1.4, "HSE06": 2.55, "DD-PBE0": 3.81, "HISS": 3.44, "HSE06, relaxed": 2.63}, "calculated_static_permittivity_in_the_correction": 10.0, "charges": [{"charge": "−1", "starting_structures": "45", "it_is": "a chloride ion", "its_anions": [{"atom": "Cl", "its_metals_(and_how_many_O_each_has)": "Zn at 2.31 Å (3 O), Zn at 2.53 Å (3 O)", "Bader_charge_e": -0.67}], "from_the_chosen_site_Å": 5.4, "film's_change": {"furthest_move": "Zn by 0.73 Å", "move_over_0.5_Å": "2 Zn", "bonds_broken": "2 Zn–O"}, "atoms_within_3.5_Å_xyz": "Cl 0.00 0.00 0.00; Zn 0.87 -2.04 0.62; Zn -1.46 -0.16 -2.05; Zn 0.21 2.61 -1.34; O 2.42 -2.01 -0.70; O 1.38 2.18 1.94; O -2.70 -1.29 -1.23; O -1.38 1.72 -2.42; O -0.91 -3.04 0.91; O 2.10 2.62 -0.83; Ga 2.78 1.95 0.72", "its_own_atoms'_wavenumbers_cm⁻¹": [224, 163, 94], "formation_energy_eV": {"r²SCAN": -1.87, "HSE06": -1.82, "DD-PBE0": -2.37, "HISS": -2.3, "HSE06, relaxed": -1.86}, "of_which_the_images'_correction_in_r²SCAN_eV": 0.15, "to_add_for_a_free_energy_eV": {"against": "1 bar of Cl₂", "100 °C": 0.32}}], "note_on_the_runs": "A run of rough relaxations has up to four, with the time of all and the steps of the longest.", "run_times": ["rough r²SCAN relaxations of a search, in our DFT code, 13 runs (168 to 169 atoms): 109 to 3,424 s each on 4 vCPUs (AMD EPYC, Intel Xeon).", "relaxations with a learned potential, and not DFT (169 atoms): 7 s on one shared H100.", "r²SCAN relaxation and single point, in our DFT code, 2 runs (168 to 169 atoms): 252 to 392 s each on 8 vCPUs (AMD EPYC, Intel Xeon).", "single points in HSE06, DD-PBE0, HISS, with the search for lower states, in our DFT code (169 atoms): 43 s on one H100.", "HSE06 relaxation and single point, in our DFT code (169 atoms): 37 s on one H100.", "r²SCAN force constants by finite differences, in our DFT code, 2 runs (168 to 169 atoms): 324 to 420 s each on 8 vCPUs (AMD EPYC, Intel Xeon).", "the molecule Cl₂ in each method, with its modes, in our DFT code (2 atoms): 120 s on 8 vCPUs (AMD EPYC).", "rough r²SCAN relaxations of a search, in our DFT code (168 atoms): 49 s on 8 vCPUs (AMD EPYC).", "single points in HSE06, DD-PBE0, HISS, with the search for lower states, in our DFT code (168 atoms): 39 s on one H200.", "HSE06 relaxation and single point, in our DFT code (168 atoms): 30 s on one H200.", "single points in r²SCAN, HSE06, DD-PBE0, HISS, with the search for lower states, in our DFT code (168 atoms): 127 s on one H200.", "single points in HSE06, with the search for lower states, in our DFT code (168 atoms): 37 s on one H200."]}